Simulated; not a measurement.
{"formula": "La3NiAl2O9", "space_group": "P321", "property": "band gap", "method": {"name": "HSE06, without phonons or spin–orbit coupling", "program": "dft", "known_error": "In our tests HSE06 and r²SCAN disagreed on which magnets are half-metals, as on Co₂MnSi and Co₂FeSi, and we have no test of one spin's gap against measurement."}, "notes": ["Those differ slightly, which adds to the error of any difference between the runs, and can by itself fail a check.", "HSE06 exaggerates a metal's splitting of the spins, and can make a half-metal of one that really has no such gap, or no moments.", "The calculation keeps the crystal's symmetry, so it could miss a gap that needs orbitals or charges to order, or atoms to pair.", "The remaining notes are on the crystal's structure and ground state.", "r²SCAN+U can choose the wrong magnetic order, or give one to a crystal that really has none."], "caution": "The crystal's structure or ground state is in some doubt; see the notes after the results.", "structure": {"cell": {"a": 5.401, "c": 13.138}, "sites": [["La", "1a", 0, 0, 0], ["La", "1b", 0, 0, 0.5], ["La", "2d", "1/3", "2/3", 0.166], ["La", "2d", "1/3", "2/3", 0.6673], ["Ni", "2d", "1/3", "2/3", 0.9143], ["Al", "2c", 0, 0, 0.2532], ["Al", "2d", "1/3", "2/3", 0.4174], ["O", "3e", 0.4576, 0, 0], ["O", "3f", 0.5346, 0, 0.5], ["O", "6g", 0.1209, 0.7938, 0.8308], ["O", "6g", 0.1311, 0.3332, 0.3344]], "relaxed_in": "r²SCAN+U (U = 2.4 eV on Ni)", "starting_structure": "a calculated one from the Open Quantum Materials Database"}, "values": {"band_gap_eV": 0.0, "gap_of_one_spin_eV": 4.05, "sizes_of_the_largest_moments_within_atomic_spheres_μB": {"Ni": 1.16, "O": 0.15}}, "ground_state": {"method": "r²SCAN+U", "program": "dft", "energy_above_hull_meV_per_atom": 11, "band_gap_eV": 0.0, "magnetic_order": "ferromagnetic", "kind_of_order_is_decided_in_this_method": false}, "notes_on_the_results": {"notes": ["The bands touch, cross or nearly do, so any gap is under 0.05 eV.", "The band edges aren't followed once the gap has closed, so how far the bands overlap or have crossed is unknown.", "It is a half-metal in HSE06: the minority spin has a gap of 4.05 eV, with the Fermi level about 1.2 eV above the gap's lower edge.", "In r²SCAN+U it is a half-metal too.", "The remaining notes are on the crystal's structure and ground state.", "The magnetic order is undecided, since the lowest states are too close to rank with confidence.", "The Ni ions lie on a symmetry axis and, by a rough count from the net moment, may have their d level partly filled, and no run started from a Jahn–Teller distortion that alternates from ion to ion. So r²SCAN+U could have missed a gap that needs such a distortion, or an order of the orbitals or charges.", "The crystal comes out as a metal with its U, which suits insulators: a U favours moments, and an order of charges or orbitals that would open a gap can be missed."]}, "run_times": {"this_property": ["HSE06 single point with band energies (30 atoms, 50 k-points, bands at 6 k-points, spin-polarised): 4.0 min on 16 vCPUs (AMD EPYC).", "PBEsol+U single point, 5 runs (30 atoms, 9 k-points, spin-polarised): 14 to 30 s each on 4 vCPUs (AMD EPYC), summing to 2.0 min.", "PBEsol+U search for the lowest filling of the orbitals (30 atoms, 9 k-points, spin-polarised, light settings): 2.7 min on 4 vCPUs (AMD EPYC).", "PBEsol+U single point (30 atoms, 9 k-points, spin-polarised): 33 s on 4 vCPUs (AMD EPYC).", "HSE06 single point with band energies (30 atoms, 50 k-points, bands at 6 k-points, spin-polarised): 8.2 min on 32 vCPUs (AMD EPYC).", "Together these used 5.8 vCPU-hours."]}}